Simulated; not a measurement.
{"material": "amorphous SiO₂/largely crystalline HfO₂ with an oxide layer of 75% Dy and 25% Gd", "family": "dipole layers between amorphous silica and largely crystalline hafnia", "design": {"dopant": "Gd", "codopant": "Dy", "share": 75}, "added_cations_1e14_per_cm2": {"Dy": 5.44, "Gd": 1.81}, "method": "Learned potentials made this structure. NEP89 quenched the two films, and PET-MAD relaxed them, and then, with every mass set to 25 u, melted the middle of the stack at 5000 K, held it at 3200 K for 4.5 ps, cooled it to 1400 K in 9 ps and then to 100 K, and relaxed it. r²SCAN in VASP at 420 eV (PAW, Γ point, dipole correction) then relaxed it for up to 12 steps, towards 0.12 eV/Å. Atoms tagged 0 stayed where the potentials put them, and those tagged 2 moved as one body. A threshold shift is the vacuum step of a blank, which is the same stack with a layer of HfO₂, less this stack's. The learned potential is poor for open 4f shells, so it melted Y in place of Dy, and only the DFT relaxation tells the two apart. There Dy is trivalent, with its 4f electrons held in the core, so their levels are left out of the gap. The learned potential is poor for open 4f shells, so it melted Y in place of Gd, and only the DFT relaxation tells the two apart. There Gd is trivalent, with its 4f electrons held in the core, so their levels are left out of the gap. Our DFT code has no PAW file of Eu, Gd or Yb with 4f in the core, so VASP calculated these cells. The undoped ones are our DFT code's.", "check_against_measurements": "This method missed its check: for six elements, differences between mean shifts were 0.32 V off, where 0.25 was allowed and predicting no change gives 0.44. That supports a large change's direction, and not its size. The other quantities are unchecked. Measured with Dy alone, in other stacks: about −0.25 V from a 1 nm cap, of which an unknown share reached the interface (Van Elshocht et al., Journal of Vacuum Science and Technology B 27, 209, 2009). Measured with Gd alone, in other stacks: about −0.35 V from a cap of unknown dose, though +0.11 V without the gate's silicon overlayer (Caraveo-Frescas et al., Applied Physics Letters, 2012).", "limits": "There is no silicon channel, gate metal or fixed charge, and the layer was put at the interface by hand. The potentials have no explicit long-range electrostatics. PET-MAD's energies favour large dipoles more than r²SCAN's do, so it probably exaggerates differences between layers. The slab's free faces can set its gap. The melt's height is fixed by an assumed volume for each oxide, which the added thickness mostly repeats.", "note": "This is one small glass. Its step scatters from glass to glass by 0.6 to 1.2 V, depending on the layer, so only the mean of many is a prediction. A state's shares are of its weight inside VASP's PAW spheres, and another division would give other shares.", "caution": "Some of these results are doubtful; see the notes after them.", "zero_of_the_shifts": "The blank only adds HfO₂ to HfO₂, which should shift nothing, yet its vacuum step lies 0.26 ± 0.05 V from that of the stack with no layer, for an unknown cause. So the zero of these shifts is unsure by about that much, and those from the blank were mostly more negative than the measured ones.", "threshold_shift_of_all_cells_V": {"mean": -0.451, "standard_error": 0.075, "cells": 128, "mean_from_the_stack_with_no_layer": -0.186}, "r2SCAN": {"vacuum_step_hafnia_less_silica_eV": -0.894, "slab_gap_eV": 4.355, "highest_filled_state_shares": {"O": 0.93, "Si": 0.0, "Hf": 0.03, "Dy": 0.03, "Gd": 0.0}, "lowest_empty_state_shares": {"O": 0.3, "Si": 0.11, "Hf": 0.35, "Dy": 0.2, "Gd": 0.04}, "threshold_shift_V": -0.104, "largest_force_left_eV_per_angstrom": 0.436, "dopants": {"Dy": {"effective_coordination_number": 5.17, "oxygen_bond_angstrom": 2.248, "share_of_its_oxygens_on_Si": 0.42, "share_of_its_oxygens_on_Hf": 0.58}, "Gd": {"effective_coordination_number": 5.47, "oxygen_bond_angstrom": 2.269, "share_of_its_oxygens_on_Si": 0.42, "share_of_its_oxygens_on_Hf": 0.58}}, "Si_O_Si_bridges": 40, "oxygens_on_one_Si": 16, "O_O_bonds": 0}, "structure_from_the_learned_potentials": {"cell_angstrom": [10.5, 10.5, 30.0], "elements": "O O Si Si Si Si O Si O O O Si O O O O O O O O Si Si Si Si O O O O O O O Si O O O O O O Si O Si O O O Si Si Si Si O O Si Si Si O O O Si O O O O O O Si Si Si O O O O O O Hf O O O Hf O Hf O O Hf Hf O Hf O O O O Hf O Hf Hf O O O O O O O O O O O O O O O O Hf O O Hf Hf O Hf O O O O Hf Hf Hf O Hf Hf Hf Hf O O O O O O Hf O O O O Hf Hf O O Hf Dy O Dy O O Gd O Dy O O Gd Dy O Dy Dy O O O O O", "tags": "01000011111001110101001001000010001001101101101111101111101100010011000011211122222122212221112211222121211111121222211212121221121122211211212111111111111111111111", "positions_angstrom": [[1.488, 1.186, 7.298], [3.209, 1.258, 10.215], [5.208, 3.607, 6.642], [2.001, 6.512, 8.863], [0.108, 1.765, 7.992], [2.524, 10.424, 7.072], [9.438, 1.196, 13.501], [1.387, 5.855, 15.108], [2.593, 2.846, 14.274], [0.265, 5.362, 18.72], [8.894, 2.727, 11.468], [10.142, 4.735, 8.292], [2.964, 9.984, 8.59], [8.623, 0.067, 11.124], [4.419, 9.395, 10.533], [0.656, 0.971, 11.663], [0.076, 7.246, 5.498], [8.925, 5.951, 16.718], [6.92, 10.474, 6.51], [0.594, 3.201, 17.342], [5.449, 0.636, 6.844], [6.545, 5.991, 6.783], [4.67, 5.67, 11.9], [3.738, 6.014, 6.507], [5.057, 3.62, 8.258], [6.79, 3.979, 10.301], [7.717, 6.801, 6.027], [5.443, 2.107, 6.165], [2.614, 6.814, 5.674], [1.752, 9.341, 6.14], [2.325, 7.307, 10.263], [5.653, 4.68, 9.321], [9.348, 0.839, 7.483], [1.266, 7.563, 7.866], [8.848, 8.378, 16.081], [9.539, 5.99, 7.471], [3.376, 6.123, 8.092], [7.867, 7.168, 13.682], [8.338, 4.114, 10.804], [9.103, 8.836, 6.613], [7.56, 6.713, 12.166], [0.626, 1.982, 9.503], [10.342, 3.314, 7.512], [2.148, 3.082, 11.587], [9.534, 1.237, 11.891], [9.23, 7.217, 6.427], [3.257, 3.046, 12.81], [9.841, 7.309, 16.844], [4.517, 5.186, 10.351], [9.167, 4.385, 9.479], [1.718, 1.779, 10.706], [4.172, 0.146, 9.469], [3.352, 8.32, 11.21], [8.625, 5.518, 11.681], [2.281, 8.975, 12.201], [4.18, 7.201, 12.008], [4.7, 9.084, 16.096], [7.96, 9.428, 8.707], [1.859, 6.807, 13.861], [9.962, 8.383, 10.342], [6.523, 4.466, 6.216], [3.907, 4.44, 6.079], [3.986, 0.092, 6.324], [8.539, 9.104, 10.283], [1.427, 7.761, 6.25], [8.323, 10.082, 7.281], [6.216, 5.824, 12.263], [3.944, 4.61, 12.897], [5.176, 6.732, 6.316], [1.083, 5.178, 8.903], [6.45, 5.825, 8.434], [5.37, 0.556, 8.464], [7.53, 1.897, 20.218], [0.365, 0.132, 18.938], [7.458, 4.279, 22.68], [9.339, 8.099, 20.691], [5.69, 4.45, 18.966], [6.297, 5.073, 15.54], [7.459, 8.06, 24.058], [0.464, 6.814, 22.477], [3.959, 4.285, 22.689], [5.709, 5.396, 22.963], [3.957, 8.063, 24.064], [5.643, 7.774, 15.96], [5.709, 0.152, 22.971], [0.459, 4.284, 22.689], [9.208, 1.514, 24.451], [5.837, 0.451, 20.783], [2.208, 1.519, 24.459], [3.958, 2.815, 24.082], [5.709, 1.516, 24.449], [0.365, 6.659, 20.256], [7.608, 6.744, 20.362], [5.514, 2.135, 15.257], [2.209, 9.211, 24.495], [2.208, 3.964, 24.502], [3.179, 8.891, 16.707], [9.17, 5.56, 20.894], [9.205, 3.96, 24.5], [0.461, 9.538, 22.679], [3.951, 1.566, 22.496], [4.411, 8.522, 19.54], [2.207, 6.769, 24.442], [7.62, 0.465, 18.742], [7.457, 1.562, 22.494], [4.46, 3.536, 17.639], [1.945, 7.91, 19.935], [7.258, 8.45, 19.257], [4.011, 5.69, 18.848], [5.752, 9.847, 19.045], [9.145, 0.452, 20.857], [3.947, 6.814, 22.478], [7.255, 6.702, 15.549], [0.46, 8.061, 24.064], [5.711, 9.207, 24.49], [2.209, 0.157, 22.976], [7.459, 9.534, 22.672], [4.035, 0.612, 18.849], [7.417, 5.521, 18.794], [3.957, 9.538, 22.679], [9.335, 9.96, 14.709], [0.458, 2.814, 24.083], [3.867, 1.774, 20.399], [9.21, 6.764, 24.431], [9.125, 9.506, 19.331], [9.209, 5.395, 22.963], [2.208, 5.401, 22.968], [3.701, 6.848, 20.379], [2.254, 0.403, 20.866], [5.712, 3.961, 24.501], [7.249, 3.027, 18.476], [5.577, 3.002, 20.394], [5.707, 6.767, 24.429], [0.46, 1.566, 22.496], [7.458, 2.812, 24.079], [2.119, 5.573, 20.864], [0.32, 4.74, 14.697], [9.207, 9.205, 24.489], [5.714, 5.873, 20.794], [9.253, 3.998, 17.94], [9.21, 0.151, 22.972], [7.449, 0.162, 14.946], [7.457, 6.808, 22.475], [0.521, 1.597, 20.314], [0.335, 2.631, 15.24], [2.561, 5.219, 16.06], [2.395, 9.604, 18.72], [7.55, 8.024, 11.149], [0.751, 7.142, 16.047], [2.229, 4.396, 18.213], [10.141, 7.959, 18.306], [4.422, 4.005, 15.493], [0.505, 0.094, 15.526], [9.427, 2.796, 19.758], [0.543, 7.531, 12.006], [1.973, 8.99, 14.632], [5.6, 10.098, 17.029], [5.613, 0.703, 13.774], [7.031, 1.601, 16.64], [2.183, 2.778, 19.869], [4.46, 2.023, 12.541], [8.816, 2.84, 16.324], [4.287, 9.67, 14.606], [10.381, 8.801, 13.524]]}, "structure_after_r2SCAN": {"cell_angstrom": [10.5, 10.5, 30.0], "elements": "O O Si Si Si Si O Si O O O Si O O O O O O O O Si Si Si Si O O O O O O O Si O O O O O O Si O Si O O O Si Si Si Si O O Si Si Si O O O Si O O O O O O Si Si Si O O O O O O Hf O O O Hf O Hf O O Hf Hf O Hf O O O O Hf O Hf Hf O O O O O O O O O O O O O O O O Hf O O Hf Hf O Hf O O O O Hf Hf Hf O Hf Hf Hf Hf O O O O O O Hf O O O O Hf Hf O O Hf Dy O Dy O O Gd O Dy O O Gd Dy O Dy Dy O O O O O", "tags": "01000011111001110101001001000010001001101101101111101111101100010011000011211122222122212221112211222121211111121222211212121221121122211211212111111111111111111111", "positions_angstrom": [[1.488, 1.186, 7.298], [3.201, 1.283, 10.162], [5.208, 3.607, 6.642], [2.001, 6.512, 8.863], [0.108, 1.765, 7.992], [2.524, 10.424, 7.072], [9.517, 1.355, 13.427], [1.309, 6.046, 14.823], [2.54, 2.9, 14.09], [0.144, 5.762, 18.296], [8.932, 2.778, 11.399], [10.142, 4.735, 8.292], [2.964, 9.984, 8.59], [8.693, 0.121, 11.073], [4.422, 9.422, 10.534], [0.719, 1.022, 11.649], [0.076, 7.246, 5.498], [8.961, 6.096, 16.418], [6.92, 10.474, 6.51], [0.608, 3.407, 17.088], [5.449, 0.636, 6.844], [6.545, 5.991, 6.783], [4.637, 5.76, 11.846], [3.738, 6.014, 6.507], [5.057, 3.62, 8.258], [6.791, 3.994, 10.303], [7.717, 6.801, 6.027], [5.443, 2.107, 6.165], [2.614, 6.814, 5.674], [1.752, 9.341, 6.14], [2.326, 7.296, 10.252], [5.653, 4.68, 9.321], [9.348, 0.839, 7.483], [1.266, 7.563, 7.866], [8.667, 8.569, 15.909], [9.539, 5.99, 7.471], [3.376, 6.123, 8.092], [7.69, 7.031, 13.841], [8.335, 4.172, 10.805], [9.103, 8.836, 6.613], [7.537, 6.727, 12.273], [0.597, 1.998, 9.494], [10.342, 3.314, 7.512], [2.116, 3.211, 11.427], [9.588, 1.309, 11.823], [9.23, 7.217, 6.427], [3.228, 3.171, 12.642], [9.777, 7.523, 16.556], [4.5, 5.223, 10.316], [9.152, 4.472, 9.482], [1.734, 1.825, 10.648], [4.172, 0.146, 9.469], [3.305, 8.368, 11.174], [8.613, 5.556, 11.718], [2.183, 9.072, 12.05], [4.169, 7.29, 11.987], [4.562, 9.329, 15.738], [7.96, 9.428, 8.707], [1.853, 6.994, 13.621], [9.991, 8.431, 10.183], [6.523, 4.466, 6.216], [3.907, 4.44, 6.079], [3.986, 0.092, 6.324], [8.572, 9.14, 10.269], [1.427, 7.761, 6.25], [8.323, 10.082, 7.281], [6.185, 5.854, 12.188], [3.866, 4.728, 12.843], [5.176, 6.732, 6.316], [1.083, 5.178, 8.903], [6.45, 5.825, 8.434], [5.37, 0.556, 8.464], [7.405, 2.438, 19.754], [0.218, 0.57, 18.426], [7.318, 4.776, 22.12], [9.211, 8.604, 20.234], [5.606, 4.993, 18.315], [6.001, 5.164, 15.963], [7.319, 8.556, 23.499], [0.324, 7.31, 21.918], [3.819, 4.781, 22.13], [5.569, 5.892, 22.404], [3.817, 8.559, 23.505], [5.456, 7.986, 15.674], [5.569, 0.648, 22.412], [0.319, 4.78, 22.13], [9.068, 2.01, 23.892], [5.669, 0.982, 20.27], [2.068, 2.015, 23.899], [3.818, 3.311, 23.523], [5.569, 2.013, 23.89], [0.221, 7.164, 19.759], [7.436, 7.306, 19.825], [5.446, 2.439, 14.916], [2.069, 9.708, 23.936], [2.069, 4.46, 23.943], [3.048, 9.161, 16.348], [8.953, 6.07, 20.286], [9.065, 4.456, 23.941], [0.322, 10.034, 22.12], [3.811, 2.062, 21.936], [4.329, 8.998, 19.09], [2.067, 7.265, 23.883], [7.457, 1.034, 18.251], [7.317, 2.058, 21.934], [4.187, 3.724, 17.549], [1.849, 8.36, 19.468], [7.145, 9.078, 18.88], [3.944, 6.203, 18.269], [5.599, 10.359, 18.555], [9.016, 0.907, 20.339], [3.807, 7.31, 21.919], [7.023, 6.816, 15.794], [0.321, 8.558, 23.504], [5.571, 9.704, 23.931], [2.069, 0.654, 22.417], [7.319, 10.03, 22.113], [3.894, 1.056, 18.323], [6.956, 6.566, 17.996], [3.817, 10.035, 22.12], [9.244, 10.091, 14.541], [0.318, 3.311, 23.524], [3.839, 2.315, 19.809], [9.07, 7.26, 23.871], [8.999, 9.99, 18.875], [9.069, 5.891, 22.403], [2.068, 5.898, 22.408], [3.614, 7.316, 19.833], [2.127, 0.831, 20.316], [5.572, 4.457, 23.942], [7.31, 3.706, 18.048], [5.554, 3.5, 19.841], [5.567, 7.263, 23.87], [0.32, 2.062, 21.937], [7.319, 3.309, 23.52], [2.012, 6.024, 20.287], [0.3, 4.91, 14.327], [9.067, 9.701, 23.929], [5.617, 6.306, 20.254], [9.351, 4.282, 17.544], [9.07, 0.648, 22.413], [7.425, 0.469, 14.687], [7.317, 7.304, 21.916], [0.445, 2.023, 19.815], [0.329, 2.796, 14.947], [2.444, 5.424, 15.796], [2.239, 10.069, 18.266], [7.668, 8.078, 11.282], [0.647, 7.358, 15.709], [2.137, 4.855, 18.036], [10.063, 8.29, 17.965], [4.179, 4.103, 15.377], [0.426, 0.157, 15.361], [9.347, 3.251, 19.392], [0.415, 7.494, 11.898], [1.866, 9.183, 14.366], [5.467, 10.416, 16.551], [5.555, 0.885, 13.538], [7.057, 2.054, 16.223], [2.061, 3.241, 19.587], [4.432, 2.188, 12.291], [8.864, 3.133, 15.906], [4.167, 9.871, 14.229], [10.183, 8.902, 13.315]]}, "notes_on_the_results": {"known_limit": "Where our DFT code holds a lanthanide's 4f shell in the core, it uses pslibrary's PAW files with an added f projector. That projector was set by agreement with VASP, so a repeat in VASP isn't wholly independent. "}, "run_times": ["melt and quench of 2 cells with the learned potential PET-MAD, 64 runs (164 atoms): 3,601 to 6,739 s each on 4 vCPUs (AMD EPYC).", "r²SCAN relaxation in VASP, 128 runs (164 atoms): 1,107 to 6,938 s each on 16 vCPUs (AMD EPYC, Intel Xeon).", "HSE06 single point in VASP, 4 runs (164 atoms): 1,391 to 2,169 s each on 16 vCPUs (AMD EPYC, Intel Xeon)."]}